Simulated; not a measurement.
{"formula": "CuNiSbS3", "space_group": "P2_12_12_1", "property": "point defect", "of": {"defect": "F on S's site", "site": ["S", "4a", 0.2146, 0.1253, 0.9094]}, "method": {"name": "HSE06 supercell at one k-point, with the atoms held where r²SCAN left them after a search in PBEsol, and corrected for its size", "program": "VASP 6.6.1, with our DFT code for the band gap and the permittivities, and pydefect 0.10.1 for the correction", "known_error": "Twenty donors' levels were 0.13 eV from measured ones on average, but the eight deeper than 0.1 eV were 0.3 off and the worst 1.2."}, "notes": ["Charges from +1 to −1 were calculated, in a supercell of 96 atoms whose images lie 12.3 Å apart. There, at one mean-value k-point, away from Γ, VASP relaxed 13 defect structures with PBEsol, and then, with r²SCAN, the best at each charge that the defect held. A relaxation stops, often at its first step in the second functional, once it is predicted to gain under 4 meV more in the first or 8 meV in the second, and that gain is counted. One that runs out of steps may have up to 50 meV left. The size correction (after Kumagai and Oba) uses a static permittivity of 22 to 29 by axis, from our DFT code's perturbation theory with r²SCAN. That functional gives this crystal a direct gap of only 0.50 eV, so the permittivity is a rough one, from a coarse k-mesh that avoids the points of high symmetry. Of three sites it is on the one that is lowest at a charge of +1, by 0.29 and 0.40 eV in PBEsol. Its other charges were started only there, and on another site its levels may differ.", "Only the nearest neighbours are listed, so longer bonds may be left out.", "The remaining notes are on the crystal's structure and ground state.", "r²SCAN puts Cu's and Ag's filled d levels too high, so such a compound's gap is typically 0.6 to 1.1 eV too narrow, and can close."], "values": {"host_band_gap_eV": 1.42, "stable_charges": [1, 0], "transition_levels": [{"charges": "+1/0", "above_valence_band_eV": 0.41, "below_conduction_band_eV": 1.01}]}, "structure": {"cell": {"a": 4.907, "b": 7.44, "c": 12.326}, "sites": [["Cu", "4a", 0.0201, 0.1209, 0.4366], ["Ni", "4a", 0.0081, 0.6291, 0.7488], ["Sb", "4a", 0.0458, 0.1275, 0.1331], ["S", "4a", 0.2146, 0.1253, 0.9094], ["S", "4a", 0.223, 0.6296, 0.9075], ["S", "4a", 0.2191, 0.3768, 0.7045]], "relaxed_in": "r²SCAN", "starting_structure": "a calculated one from the Materials Project"}, "ground_state": {"method": "r²SCAN", "program": "our DFT code", "energy_above_hull_meV_per_atom": 0, "magnetic_order": "none"}, "notes_on_the_results": {"notes": ["VASP then ran HSE06 on four of the defect's structures and on the perfect cell, with the atoms held. Those are the states that were stable in r²SCAN or might become so, and the hybrid hasn't tested any other charge. The valence-band top is the perfect cell's highest level, moved by r²SCAN's step from its k-point to the true top, and the gap of 1.4 eV is HSE06's by our DFT code. These values leave out spin–orbit coupling, which narrows the ground state's gap by 0.02 eV.", "As the Fermi level rises through the gap, the defect's charge goes from +1 to 0. (+1/0) lies 0.41 eV above the valence-band top and 1.01 eV below the conduction-band bottom. No negative state was found to be stable in the gap (though the crossing (0/−1) lies only 0.10 eV inside the conduction band).", "Counting from the valence-band top, the study from r²SCAN's energies, in the same gap, has (+1/0) at 0.73 eV; (0/−1) at 1.19 eV.", "At a charge of +1, it has 1 Ni at 2.08 Å and 1 Sb at 2.12 Å, where S had 1 Ni at 2.24 Å, 1 Cu at 2.27 Å and 1 Sb at 2.51 Å (of which 1 Cu is now 3.17 Å away), and lies 0.4 Å off the site. At a charge of 0, with one unpaired electron and 84% of the atoms' spin on one Ni, it has 1 Sb at 2.09 Å and 1 Ni at 2.19 Å, where S had 1 Ni at 2.24 Å, 1 Cu at 2.27 Å and 1 Sb at 2.51 Å (of which 1 Cu is now 3.11 Å away), and lies 0.4 Å off the site.", "At a charge of −1 the extra electrons spread widely from each of the search's usual starting structures that settled in PBEsol, whose conduction band lies too low. So four distorted starting structures were relaxed again at a k-point where that band lies 0.23 eV higher. The lowest structure that kept those electrons localised was relaxed in r²SCAN at the usual k-point, and kept them there too."]}, "run_times": {"this_property": ["Our DFT code, r²SCAN single point (24 atoms, 24 k-points): 29 s on 4 vCPUs (AMD EPYC).", "Our DFT code, HSE06 single point with band energies (24 atoms, 54 k-points, bands at 5 k-points): 7.3 min on 32 vCPUs (AMD EPYC).", "Our DFT code, r²SCAN single point with band energies (24 atoms, 48 k-points, bands at 4 k-points): 46 s on 4 vCPUs (AMD EPYC).", "Our DFT code, r²SCAN DFPT permittivity and Born charges with their ground state (24 atoms, 30 k-points): 20 min on 16 vCPUs (AMD EPYC).", "Our DFT code, r²SCAN DFPT Γ-point phonons with their ground state (24 atoms, 30 k-points): 3.2 h on 16 vCPUs (AMD EPYC).", "pydefect, finite-size charge corrections, 18 runs: 2 to 4 s each on 4 vCPUs (AMD EPYC), summing to 49 s.", "Its runs, timed or not, include those on the perfect crystal, and the semilocal search for the defect's structures."]}}